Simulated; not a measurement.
{"formula": "YScO3", "space_group": "Ibca", "property": "point defect", "of": {"defect": "Y vacancy", "site": ["Y", "8d", 0.25, 0.0322, 0]}, "method": {"name": "HSE06 supercell at one k-point, with the atoms relaxed from where r²SCAN left them after a search in PBEsol, and corrected for its size, with r²SCAN's changes of energy in a larger supercell of 160 atoms", "program": "VASP 6.6.1, with our DFT code for the band gap and the permittivities, and pydefect 0.10.1 for the correction", "known_error": "This sort of defect wasn't checked systematically, but donors' levels deeper than 0.1 eV were 0.3 eV from measured ones on average, and anion vacancies' 0.5 eV; it binds localised holes less deeply than our study in r²SCAN, by up to 2 eV in the widest gaps; those tests had no larger supercell and no relaxation in the hybrid."}, "notes": ["At a charge of −1 or above, the vacancy's holes can bond the anions around it in many ways. So further starting structures brought those anions together, or moved one towards the empty site. The most promising new structures, if any, were also relaxed in r²SCAN, and count where it finds them clearly lower. A still lower one isn't ruled out.", "Only the nearest neighbours are listed, so longer bonds may be left out. An element's sites are numbered in the order in which the structure lists them.", "The remaining notes are on the crystal's structure and ground state.", "The gap in r²SCAN is typically 20 to 30% too narrow, by our tests."], "caution": "Some of these results are doubtful; see the notes after them.", "structure": {"cell": {"a": 10.187, "b": 10.213, "c": 10.293}, "sites": [["Y", "8d", 0.25, 0.0322, 0], ["Y", "8e", 0, 0.25, 0.0361], ["Sc", "8b", 0.25, 0.25, 0.25], ["Sc", "8c", 0.4626, 0, 0.25], ["O", "16f", 0.1098, 0.1505, 0.8744], ["O", "16f", 0.1163, 0.1082, 0.1616], ["O", "16f", 0.1577, 0.1224, 0.6182]], "relaxed_in": "r²SCAN", "starting_structure": "an ordered model of a disordered alloy, made by putting other elements into a structure from the Materials Project or the Crystallography Open Database and relaxing it with the learned potential PET-OMat"}, "values": {"host_band_gap_eV": 5.64, "stable_charges": [2, 1, 0, -1, -3], "further_charges_may_be_stable": true, "transition_levels": [{"charges": "+2/+1", "above_valence_band_eV": 0.87, "below_conduction_band_eV": 4.77}, {"charges": "+1/0", "above_valence_band_eV": 1.16, "below_conduction_band_eV": 4.48}, {"charges": "0/-1", "above_valence_band_eV": 1.8, "below_conduction_band_eV": 3.84}, {"charges": "-1/-3", "above_valence_band_eV": 1.94, "below_conduction_band_eV": 3.7}]}, "ground_state": {"method": "r²SCAN", "program": "our DFT code", "energy_above_hull_meV_per_atom": 38, "magnetic_order": "none"}, "notes_on_the_results": {"notes": ["Charges from +3 to −3 were calculated, in a supercell of 80 atoms whose images lie 10.2 Å apart. There, at one mean-value k-point, away from Γ, VASP relaxed 115 defect structures with PBEsol, and then, with r²SCAN, the best at each charge that the defect held. A relaxation stops, often at its first step in the second functional, once it is predicted to gain under 4 meV more in the first or 8 meV in the second, and that gain is counted. One that runs out of steps may have up to 50 meV left. The size correction (after Kumagai and Oba) uses a static permittivity of 14.6 to 17.7 by axis. Each of two sites of Y had its own search through the charges. The numbers here are for the site Y1, on which the defect costs least in r²SCAN, to within 0.1 eV, in mid-gap.", "VASP then relaxed the perfect cell and eight of the defect's structures in HSE06, on the same lattice. The perfect cell's atoms moved by up to 0.01 Å, which gained 0.01 eV, and the defect's structures were given the same moves beforehand. The valence-band top is the perfect cell's highest level, moved by r²SCAN's step from its k-point to the true top. The gap of 5.64 eV is HSE06's by our DFT code on r²SCAN's structure, plus the 0.02 eV by which relaxing widened it at the cell's k-point.", "With r²SCAN, VASP also relaxed the states that are stable or nearly so in a larger supercell, of 160 atoms whose images lie 14.4 Å apart, and corrected them likewise. That changed their energies by +0.10 eV at +2, +0.03 eV at +1, +0.05 eV at 0, −0.01 eV at −1, +0.01 eV at −2 and +0.12 eV at −3. HSE06 wasn't run in that cell, and its energies at those charges are given the same changes. A still larger cell might move a level by up to as much again, either way.", "As the Fermi level rises through the gap, the defect's charge goes from +2 to +1, then 0, then −1, then −3. (+2/+1) lies 0.87 eV above the valence-band top and 4.77 eV below the conduction-band bottom. (+1/0) lies 1.16 eV above the valence-band top and 4.48 eV below the conduction-band bottom. (0/−1) lies 1.80 eV above the valence-band top and 3.84 eV below the conduction-band bottom. (−1/−3) lies 1.94 eV above the valence-band top and 3.70 eV below the conduction-band bottom. It takes more than one electron at once (negative U), and there the charge −2 lies 0.22 eV higher.", "Counting from the valence-band top, the study from r²SCAN's energies, in HSE06's gap of 5.62 eV on r²SCAN's structure, has (+2/+1) at 0.96 eV; (+1/0) at 1.00 eV; (0/−2) at 1.69 eV; (−2/−3) at 1.96 eV. That study's energy at a charge of −2 isn't plain r²SCAN's, whose self-interaction tends to spread a carrier. The trapped hole's energy is taken from its orbital, as calculated in the same structure without that carrier.", "At a charge of −3, its 6 nearest O (at first 2.20 to 2.29 Å away) move by 0.1 to 0.3 Å outwards. At a charge of −1, its 6 nearest O (at first 2.20 to 2.29 Å away) move by up to 0.3 Å outwards and 0.1 Å inwards, and two O have formed a bond of 1.47 Å. At a charge of 0, with one unpaired electron and 92% of the atoms' spin on two O, its 6 nearest O (at first 2.20 to 2.29 Å away) move by up to 0.3 Å outwards and 0.3 Å inwards, and two O have formed a bond of 1.33 Å. At a charge of +1, one O atom nearby moves 2.5 Å, into the empty site, and then has 2 O at 1.43 Å. At a charge of +2, with one unpaired electron and 92% of the atoms' spin on three O, one O atom nearby moves 2.7 Å, into the empty site, and then has 2 O at 1.33 Å.", "At a charge of +3 the run of a structure that isn't among the stable ones in r²SCAN didn't finish soundly, and is left out.", "The defect's own relaxation in HSE06 gained 0.31 eV at +2, 0.09 eV at +1, 0.06 eV at 0, 0.03 eV at −1, 0.02 eV at −2 and 0.02 eV at −3. With self-interaction taken out, the study in r²SCAN traps a hole 1.96 eV from the valence-band top, at a charge of −2. Methods can differ by half an eV or more on such a carrier, even on one structure.", "The following capture's numbers are only for information, and aren't settled, since one of its two states isn't counted as stable. At a charge of −1 the defect can capture an electron from the conduction-band bottom, which frees 3.47 eV. The atoms then move, by 7.2 amu^½ Å in mass-weighted distance, and give 3.85 eV to phonons, which is more than that, so it gives off no light. Of that relaxation, 0.35 eV is the correction for the cell's size, mostly for the ions' polarisation beyond it. The motion and its forces are only those within the cell. By the forces that set off that motion, the phonons' mean energy is 42 meV, and so the Huang–Rhys factor is 91. The two states' parabolas cross 0.01 eV up, which is the classical barrier to capture without light. Any error in HSE06's gap passes into these energies. This capture is at the level (−1/−2), 2.17 eV above the valence-band top and 3.47 eV below the conduction-band bottom. That isn't among the levels above, since the state at a charge of −2 misses being stable by 0.22 eV where it comes nearest. In that state, with one unpaired electron and 78% of the atoms' spin on one O, its 6 nearest O (at first 2.20 to 2.29 Å away) move by 0.1 to 0.3 Å outwards.", "The levels on the other site are only for information, and are from r²SCAN's energies in the first supercell, counted from HSE06's valence-band top. On Y2 it costs 0.10 eV more in mid-gap, and has (+3/+1) unsettled at 0.68 eV; (+1/−2) unsettled at 1.30 eV; (−2/−3) at 1.99 eV. Another site is within 0.1 eV of the cheapest somewhere in the gap, and its donor, acceptor and deepest levels may differ from the reported site's by over 0.25 eV, so the real crystal may have both sites' levels. So a lower state on another site may have been missed.", "The study in r²SCAN has these doubts, which the hybrid hasn't tested. With the Fermi level at the conduction-band bottom, Sc on Y's site and a distant vacancy of Sc together cost 1.3 eV less, so there this vacancy may turn into such a pair.", "HSE06 often makes so wide a gap too narrow, by a few tenths of an eV or, in the widest, by over 2 eV, so levels may lie further from one edge or both than is given, and one just inside the true gap may be missed.", "The remaining notes are on the crystal's structure and ground state.", "Another structure of this formula, one from the Materials Project in space group Pnma, lies 23 meV per atom below the crystal."]}, "run_times": {"this_property": ["Our DFT code, r²SCAN single point (40 atoms, 3×3×3 k-mesh): 17 s on 4 vCPUs (AMD EPYC).", "Our DFT code, HSE06 single point with band energies (40 atoms, 16 k-points, bands at 5 k-points): 5.4 min on 16 vCPUs (Intel Xeon).", "Our DFT code, r²SCAN single point with band energies (40 atoms, 32 k-points, bands at 4 k-points): 28 s on 4 vCPUs (Intel Xeon 6975P-C).", "Our DFT code, r²SCAN DFPT Γ-point phonons, permittivity and Born charges with their ground state (40 atoms, 3×3×3 k-mesh, further k-points of its own for the field's response): 7 s on one H100 GPU.", "pydefect, finite-size charge corrections, 157 runs: 1 to 6 s each on 4 vCPUs, summing to 7.1 min.", "Its runs, timed or not, include those on the perfect crystal, and the semilocal search for the defect's structures."]}}